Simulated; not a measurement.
{"formula": "Sr(XeF2)3(PF6)2", "space_group": "C2/m", "property": "surface energy and band edges", "of": {"face": "(0 0 1)", "termination": "F, with F (out of Xe2F) at 0.74 Å, F2P at 1.44 Å, F at 2.16 Å, F at 2.92 Å, 2 F at 3.78 Å, 2 Xe (out of Xe2F) at 4.14 Å, 2 F at 4.43 Å, Sr at 4.70 Å and 2 F at 5.70 Å beneath it as cut"}, "method": {"name": "r²SCAN+rVV10 on a slab, with HSE06 for the band edges that are marked so", "program": "dft", "known_error": "In our tests on ten faces, ionisation energies were on average 0.4 eV off in HSE06 and 0.8 in r²SCAN, and up to 1.1 and 1.7 too low (MgO), and seven faces' affinities 0.3 and 0.4 eV off on average, and up to 0.9 and 1.2; the surface energy is untested."}, "notes": ["The band edges are the crystal's own, and leave out the face's states in the gap.", "Layers, chains or molecules can stay where the learned potential left them, with forces under the limit, so the outer atoms' moves are unsure.", "The cut isn't flat, but goes round some atoms.", "The cut breaks no bond between nearest neighbours.", "The slab is bare and stoichiometric. A learned potential (PET-OMat) chose its cut and starting positions, from which r²SCAN+rVV10 relaxed it, with its middle held. A reconstruction may have been missed.", "The remaining notes are on the crystal's structure and ground state.", "The gap of a halide in r²SCAN+rVV10 is typically 25 to 35% too narrow, by our tests.", "With spin–orbit coupling a gap in r²SCAN+rVV10 is usually too narrow, so it needn't be nearer the real one than the gap without."], "caution": "The crystal's structure or ground state is in some doubt; see the notes after the results.", "structure": {"cell": {"a": 12.171, "b": 11.883, "c": 10.512, "beta": 99.41}, "sites": [["Sr", "4i", 0.2153, 0, 0.7217], ["P", "4e", 0.25, 0.25, 0], ["P", "4i", 0.2958, 0, 0.4048], ["Xe", "2a", 0, 0, 0], ["Xe", "2b", 0, 0.5, 0], ["Xe", "8j", 0.0551, 0.2381, 0.3324], ["F", "4i", 0.0357, 0, 0.8192], ["F", "4i", 0.1826, 0, 0.4769], ["F", "4i", 0.2147, 0, 0.2686], ["F", "4i", 0.3694, 0, 0.55], ["F", "4i", 0.4047, 0, 0.3396], ["F", "4i", 0.4183, 0, 0.8182], ["F", "8j", 0.08, 0.1508, 0.6335], ["F", "8j", 0.132, 0.2389, 0.0496], ["F", "8j", 0.1888, 0.3088, 0.8713], ["F", "8j", 0.1917, 0.32, 0.304], ["F", "8j", 0.2049, 0.3648, 0.5908], ["F", "8j", 0.2304, 0.1252, 0.9301]], "relaxed_in": "r²SCAN+rVV10", "starting_structure": "a measured one from the Crystallography Open Database", "slab": {"atoms": 96, "thickness_A": 20.7, "surface_cell": {"a": 8.51, "b": 8.51, "gamma": 91.4}}}, "values": {"surface_energy_J_per_m2": 0.24, "cleavage_energy_meV_per_A2": 30.6, "ionisation_energy_eV": 10.77, "electron_affinity_eV": 7.03, "ionisation_energy_hse06_eV": 11.63, "electron_affinity_hse06_eV": 6.61, "gap_at_face_eV": 3.02, "filled_surface_states_above_valence_top_eV": 0.73, "tensile_surface_stress_averaged_over_directions_N_per_m": 0.2, "outer_atoms_move_out_from_slab_middle_A": {"F": -0.05}}, "ground_state": {"method": "r²SCAN+rVV10", "program": "dft", "energy_above_hull_meV_per_atom": 0, "magnetic_order": "none"}, "notes_on_the_results": {"notes": ["The values leave out spin–orbit coupling, which takes the crystal's gap from 3.75 to 3.57 eV, and can move both band edges.", "The remaining notes are on the crystal's structure and ground state.", "The ground state's band edges weren't searched for again with spin–orbit coupling, so its gap with that may be too wide."]}, "run_times": {"this_property": ["The learned potential PET-OMat, first guess at the structure, which DFT may not use (48 atoms): 25 s on 4 vCPUs (Intel Xeon).", "The learned potential PET-OMat, screening and relaxations of candidate slabs, 6 runs: from 10 s (at most 128 atoms) to 16 min (at most 128 atoms, 7 faces) on 16 vCPUs (AMD EPYC), summing to 46 min.", "r²SCAN+rVV10 relaxation in a fixed cell, 6 runs (4 k-points, cell with vacuum): from 51 s (96 atoms, 9 steps) to 12 min (240 atoms, 10 steps) on 16 vCPUs, summing to 27 min.", "r²SCAN+rVV10 single point, 17 runs: from 8 s (48 atoms, 18 k-points) to 21 min (144 atoms, 42 k-points, cell with vacuum) on 16 vCPUs, summing to 39 min.", "r²SCAN+rVV10 single point with band energies, 5 runs: from 8 s (48 atoms, 12 k-points, bands at 1 k-point) to 5.0 min (240 atoms, 4 k-points, bands at 10 k-points, cell with vacuum) on 16 vCPUs, summing to 8.5 min.", "HSE06 single point with band energies (48 atoms, 8 k-points, bands at 3 k-points): 50 s on 32 vCPUs (Intel Xeon).", "HSE06 single point, 2 runs (4 k-points, cell with vacuum): 65 s (48 atoms) and 3.2 min (96 atoms) on 16 vCPUs.", "Together these used 34 vCPU-hours.", "These runs were for 4 cuts of its faces together."]}}